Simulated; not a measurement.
{"formula": "Au6GaSb2", "space_group": "C2/m", "property": "orbital make-up of the electronic states", "method": {"name": "r²SCAN, with Löwdin's projections of the states", "program": "our DFT code", "known_error": "In our tests on 61 crystals, our DFT code and VASP agreed within 0.05 eV on a centre and 1 point on a share nine times in ten, but another choice of orbitals often changes a share by 10 to 60% of itself, and typically moves a centre by 0.1 eV, or by 0.3 for an early metal's d and 0.7 for a metal's p."}, "notes": ["Our DFT code projects the states on free atoms' orbitals, made orthogonal by Löwdin's method, and our own script averages over energy, so counts and shares are approximate.", "A shell's centre is the mean energy of the middle 80% of its filled states, over all its element's atoms, and its marks are the means around their 10% and 90% points. Its count includes its share of the bonds, so a formally empty shell has one too.", "Energies are from the Fermi level, and states are counted down to −12 eV, or −17 for Ga 4s, Ga 4p, Sb 5s and Sb 5p. A shell may have gaps between its marks, so its centre is a mean and needn't be a level. Weight in a distant band can pull a mark far out, and the centre too.", "Densities of states are of both spins, and are converged to about 5%, except beside narrow peaks and in dips. Those at the Fermi level are averaged over about 0.1 eV, so beside a steep edge they take in its tail.", "The rest of the states lies in shells that aren't named, such as most elements' outer s, or in no orbital, as between the atoms. Most metals' empty p shells aren't projected on, so their neighbours' counts and shares take in part of that weight.", "These states are calculated without spin–orbit coupling, which would split Au 5d and Sb 5p."], "structure": {"cell": {"a": 13.373, "b": 3.801, "c": 8.241, "beta": 110.16}, "sites": [["Au", "4i", 0.1721, 0, 0.9312], ["Au", "4i", 0.287, 0, 0.2978], ["Au", "4i", 0.4858, 0, 0.2269], ["Ga", "2a", 0, 0, 0], ["Sb", "4i", 0.1268, 0, 0.4267]], "relaxed_in": "r²SCAN", "starting_structure": "a calculated one from the Alexandria database"}, "values": {"filled_shells": {"Au 5d": {"electrons_per_atom": 9.7, "centre_eV": -4.6, "lower_mark_eV": -6.2, "upper_mark_eV": -2.9}, "Ga 4s": {"electrons_per_atom": 1.5, "centre_eV": -6.06, "lower_mark_eV": -9.0, "upper_mark_eV": -0.9}, "Ga 4p": {"electrons_per_atom": 2.0, "centre_eV": -4.29, "lower_mark_eV": -7.9, "upper_mark_eV": -0.7}, "Sb 5s": {"electrons_per_atom": 1.8, "centre_eV": -9.25, "lower_mark_eV": -11.3, "upper_mark_eV": -2.4}, "Sb 5p": {"electrons_per_atom": 3.3, "centre_eV": -3.53, "lower_mark_eV": -6.7, "upper_mark_eV": -0.5}}, "states_at_the_fermi_level_per_eV_per_atom": 0.35, "mean_states_per_eV_per_atom_in_ranges_from_the_fermi_level": {"−1.5 to 0 eV": 0.37, "−0.3 to 0 eV": 0.35, "0 to 0.3 eV": 0.36, "0 to 1.5 eV": 0.38}, "shares_at_the_fermi_level_percent": {"Sb 5p": 36, "Au 5d": 20, "Ga 4p": 11, "Ga 4s": 5, "Sb 5s": 3, "the rest": 25}, "states_at_the_fermi_level_per_eV_per_atom_of_its_element": {"Au 5d": 0.1, "Ga 4s": 0.16, "Ga 4p": 0.35, "Sb 5s": 0.047, "Sb 5p": 0.56}}, "ground_state": {"method": "r²SCAN", "program": "our DFT code", "energy_above_hull_meV_per_atom": 88, "magnetic_order": "none"}, "notes_on_the_results": {"notes": ["Within 1.5 eV of the Fermi level the density of states, per eV and atom and averaged over about 0.1 eV, is highest (0.45) at −1.45 eV. Within 1.5 eV of the Fermi level it is lowest (0.32) at −1.15 eV."]}, "run_times": {"this_property": ["Our DFT code, r²SCAN single point with density of states (9 atoms, 500 k-points, 2,916-point k-mesh for the density of states): 64 s on 16 vCPUs (AMD EPYC)."]}}